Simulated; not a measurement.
{"formula": "Si", "space_group": "P6/mmm", "property": "spin–orbit splittings at the band edges", "method": {"name": "r²SCAN with spin–orbit coupling", "program": "dft", "known_error": "In our tests on 11 semiconductors with no atom heavier than tellurium, r²SCAN's split-off energies were typically 5% under the measured ones (in Carrier and Wei, arXiv:cond-mat/0403409), while its gaps are usually too narrow, and its spin splittings have had only one test against measurement (Sakano et al., arXiv:1205.3005)."}, "notes": ["The bands, and so the gap, were made self-consistent with spin–orbit coupling, with no atom moved.", "The crystal has an inversion, which with time reversal keeps every level twofold, so no band's spins are split.", "The remaining notes are on the crystal's structure and ground state.", "The gap in r²SCAN is typically 20 to 30% too narrow, by our tests."], "caution": "The crystal's structure or ground state is in some doubt; see the notes after the results.", "values": {"r²SCAN_gap_without_the_coupling_eV": 1.21, "r²SCAN_gap_with_the_coupling_eV": 1.21, "valence_top_at": "Γ", "conduction_bottom_at": "A", "valence_spin_splitting_meV": 0, "valence_spin_splitting_coefficient_α_eV_Å": 0, "conduction_spin_splitting_meV": 0, "conduction_spin_splitting_coefficient_α_eV_Å": 0}, "measured": ["Measured on Si (diamond cubic, Fd-3m): band gap 1.12 eV (300 K, absorptance spectroscopy with Tauc analysis).", "Measured on Si (diamond cubic, Fd-3m): band gap 1.1 eV.", "Measured on Si (diamond-type): band gap 1.1 eV (indirect)."], "structure": {"cell": {"a": 10.179, "c": 10.341}, "sites": [["Si", "4h", "1/3", "2/3", 0.3877], ["Si", "6j", 0.2421, 0, 0], ["Si", "6m", 0.1325, 0.265, 0.5], ["Si", "12n", 0.3805, 0, 0.1867], ["Si", "12o", 0.2094, 0.4188, 0.3121]], "relaxed_in": "r²SCAN", "starting_structure": "a calculated one from the Alexandria database"}, "ground_state": {"method": "r²SCAN", "program": "dft", "energy_above_hull_meV_per_atom": 111, "magnetic_order": "none"}, "notes_on_the_results": {"notes": ["Without the coupling, neither edge is a threefold level that lies clear of the other bands, so no split-off energy is given.", "The remaining notes are on the crystal's structure and ground state.", "Another structure of this formula, a measured one (COD 4104917) in space group Fd-3m, lies 111 meV per atom below the crystal."]}, "run_times": {"this_property": ["r²SCAN+SOC single point with band energies (40 atoms, 3×3×3 k-mesh, with a search for the band edges over many further k-points): 24 s on 16 vCPUs (AMD EPYC)."]}}